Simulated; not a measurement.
{"step": "SiHF3* → SiF3* + H*", "face": "Rh(211)", "about": "Part of a network of reactions for the thermal atomic layer deposition of Rh on itself. The slab was cut from the crystal at rev-vdW-DF2's lattice (a = 3.811 Å), and is 8.4 Å thick, with its lowest 50% of atoms held. It has (111) terraces three atoms wide, between (100) steps. In rev-vdW-DF2's tests of this slab with Cl, CO and an adatom, a finer k-mesh than the energies' moved an energy of adsorption by up to 0.02 eV (1.3%), a wider cell (where the site was the same) by 0.006 eV (0.4%), and more held layers by 0.03 eV (1.7%), where the percentages are of those energies' mean size. The clean slab has no moment in rev-vdW-DF2, but r²SCAN+rVV10 has a magnetic state that is 2 meV an atom lower, which isn't used.", "method": "Plane-wave PAW DFT in our DFT code. rev-vdW-DF2 made the structures and vibrations, from starts that learned potentials proposed, and r²SCAN+rVV10, optB88-vdW and RPBE are single points on those structures. optB88-vdW is close kin to rev-vdW-DF2, so their agreement shows little, and RPBE has no dispersion, so it binds large fragments too weakly. A star marks what is adsorbed. Each fragment is alone in its cell on a clean face, where a film that grows is crowded and rough. Energies are electronic, with no zero-point energy unless they say so. The slab is Rh72, with its lowest 36 atoms held, in a cell of 1.07 nm² by 25 Å, with a dipole correction. Its k-mesh is 2×2 shifted for structures and 3×3 for energies, which are extrapolated from a Gaussian smearing of 0.2 eV. Each energy had a search for lower electronic states. rev-vdW-DF2's also tested for a magnet, and the other methods have spin only where it found one. Wavenumbers are with the slab held still, so by the reduced mass the stretch of a bond to one of its atoms is too low, by up to about half where that atom is much the lighter. Reactants and products are each at their lowest found, and apart, from runs that aren't among those timed here. For a metal complex that any cycle doses, a whole silane, H2, O2, O3 and N2O, that is only among the forms in which it lands from the gas. Free molecules and solids were relaxed in rev-vdW-DF2 too, in cells and meshes of their own, and each method has one cutoff for them and the slab. Atoms count as bonded within 1.22 times the sum of their covalent radii plus 0.1 Å, and hollows of different stacking aren't told apart.", "search": "The learned potential PET-MAD began 18 scans and 40 guesses with the bonds half made, and refined the lowest, which it also tried at 24 other places. Another learned potential climbed from 32 copies of the lowest tops. DFT tried 2 of the lowest paths, and a lower one may exist. Moves between sites and conformers are taken to be faster than the step. One calculator jumped between all these structures, which is the likely cause of any warning on its trajectory's energy.", "known_errors": ["Against 15 barriers of small molecules on Ru, Rh, Ir and NiAl, derived from measurements (three are those of functionals that match molecular beams, one of them RPBE), the mean absolute error was 0.41 eV (46% of the mean size) in rev-vdW-DF2, 0.50 (55%) in r²SCAN+rVV10, 0.35 (39%) in optB88-vdW and 0.16 (18%) in RPBE. On average rev-vdW-DF2 put the 7 from the gas 0.56 eV (77%) too low, the 5 splittings on the surface 0.29 eV (31%) too low and the 3 recombinations 0.28 eV (22%) too high. In rev-vdW-DF2, 29 differences between them of over 0.2 eV (0.87 on average) were 58% off, and 86% had the right sign. So rev-vdW-DF2 missed our pass mark (0.2 eV and 25%, with differences under 50% off and 85% right in sign). RPBE met it. Trends between faces are barely tested. No measured case had a halogen, a precursor or a large ligand, or was on Mo or a silicide.", "A random 162 steps were searched again on PET-MAD alone, about three times as hard and from another seed. In rev-vdW-DF2 its top was over 0.1 eV lower (about 14% of a typical barrier) in 24, and that much higher in 11. Only 10 of the lower ones were converged saddles that lead to the products, and those were at most 0.5 eV lower.", "As a test of the program alone, VASP made r²SCAN+rVV10 single points on the same structures for 1099 steps of smaller fragments without spin. Its barriers differed from our DFT code's by a mean 0.004 eV (0.6% of their mean size), and by at most 0.03."], "outcome": "On the lowest proposed path DFT couldn't converge this step's saddle, so the barrier is only an estimate, which may be too high or too low. The top is no stationary point: DFT relaxed it with its reacting coordinates held where PET-MAD's path was highest, and with springs on any other bond within the adsorbate that was about to part. ", "reaction_energy_eV": {"rev-vdW-DF2": -1.46, "r²SCAN+rVV10": -1.68, "optB88-vdW": -1.38, "RPBE": -1.13, "range": "0.55 eV, 39% of their mean size (0.30 eV without RPBE)", "signs": "agree"}, "in_rev-vdW-DF2": {"apart": {"SiHF3*": "no bond to the slab", "SiF3*": "Si to 1 Rh", "H*": "H to 2 Rh"}, "at_the_top": {"bonds_to_the_slab_Å": "none, and the nearest contact is 2.79 Å", "own_bonds_Å": {"F1–Si2": 1.6, "Si2–H3": 1.46, "Si2–F4": 1.58, "Si2–F5": 1.58}, "bader_charge_e": -0.04, "bader_charges_e": {"F1": -0.86, "Si2": 3.15, "H3": -0.64, "F4": -0.84, "F5": -0.86}, "work_function_eV": {"clean": 5.15, "with_it": 4.74}, "largest_move_of_a_slab_atom_Å": 0.01, "wavenumbers_cm-1": "30i 4 14 22 36 54 280 289 393 792 798 805 922 955 2329", "structure_Å": "F1 0.00 0.00 2.71; Si2 0.87 1.10 3.48; H3 0.01 1.89 4.35; F4 1.97 0.33 4.32; F5 1.60 2.01 2.41"}}, "notes": ["SiHF3* is taken as it lands from the gas, with no full bond from its Si to the slab. A form with one may be much lower, and may be the one in which it lands on another face.", "Another path has a saddle in rev-vdW-DF2, at +0.71 eV from this top.", "In RPBE the reactant lies above the free molecule at this structure, so that method's rates here mean little.", "In RPBE the top lies below the reactants or the products, so the barrier is only the rise to the higher of those."], "doubts": ["Some of these results are doubtful; see the notes after them."], "notes_on_the_results": {"doubts": ["On PET-MAD the molecule broke as it landed in 84 of 112 tries, so it probably also has a faster way to split than this one."]}, "run_times": ["a search for a fragment's poses with the learned potential PET-MAD (77 atoms): 903 s on 16 vCPUs (Intel Xeon).", "a search for a step's saddles with the learned potential PET-MAD (77 atoms): 1,581 s on 16 vCPUs (AMD EPYC).", "rev-vdW-DF2 search for a saddle and its ends in our DFT code, with the learned potential PET-MAD choosing the steps (77 atoms): 7,360 s on 16 vCPUs (Intel Xeon).", "rev-vdW-DF2 relaxation of a slab in our DFT code (72 atoms): 34 s on 16 vCPUs (AMD EPYC).", "rev-vdW-DF2 single point on a slab in our DFT code, with a search for lower electronic states, 3 runs (72 to 77 atoms): 25 to 375 s each on 16 vCPUs (AMD EPYC).", "r²SCAN+rVV10 single point on a slab in our DFT code, with a search for lower electronic states, 2 runs (72 to 77 atoms): 122 to 164 s each on 16 vCPUs (AMD EPYC).", "optB88-vdW single point on a slab in our DFT code, with a search for lower electronic states, 2 runs (72 to 77 atoms): 38 to 56 s each on 16 vCPUs (AMD EPYC).", "RPBE single point on a slab in our DFT code, with a search for lower electronic states, 2 runs (72 to 77 atoms): 29 to 117 s each on 16 vCPUs (AMD EPYC, Intel Xeon).", "searches for saddles and their ends with a learned potential, and not DFT (77 atoms): 39 s on one shared H100.", "rev-vdW-DF2 force constants of an adsorbate by finite differences in our DFT code (77 atoms): 439 s on 16 vCPUs (AMD EPYC)."]}